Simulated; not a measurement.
{"subject": "Diffusion of one Hf adatom at a close-packed step of Al(100)", "series": ["Adatoms at a close-packed step of Al(100), in which the adatom changes", "Hf adatoms at a close-packed step of metals' fcc (100) faces, in which the substrate's metal changes"], "substrate": "The cell has Al₈₀ and one adatom, in 11.28 × 12.93 Å at 84°, and is 23.8 Å high. It was cut from the fcc crystal (a = 3.990 Å in r²SCAN+rVV10), with close-packed rows along x, and its lowest 40 atoms are held. The slab is the vicinal (9 1 1) face, whose straight steps have no kinks and lie only four or five rows apart. The clean slab was relaxed in each semilocal method, also from one random shake, which found nothing lower by over 0.02 eV. No other reconstruction was tried, whatever the real face does.", "method": {"r²SCAN+rVV10": "Plane-wave PAW in the DFT code, with a cutoff of 450 eV (the middle of a smooth one), 3 × 3 k-points centred on Γ, Gaussian smearing of 0.15 eV extrapolated to zero, and a dipole correction. Spin is collinear, with a free moment. Each site and saddle is converged to 0.03 eV/Å on DFT's own forces, and each saddle's DFT curvature along its path is negative or nearly zero, unless a doubt says otherwise. Forces had an SCF tolerance of 1e-6 eV an atom, which is looser than the default. Each energy had the default, and the program's search for lower electronic states.", "PBEsol": "Converged in the same way at its own lattice constant (+0.6%), with a cutoff of 420 eV. Its points began at r²SCAN+rVV10's, and it had no search of its own for other sites or paths.", "RPBE": "Converged in the same way at its own lattice constant (+1.9%), with a cutoff of 420 eV. Its points began at r²SCAN+rVV10's, and it had no search of its own for other sites or paths.", "search": "The learned potential PET-MAD-S v1.6.0, corrected to this case's 41 r²SCAN+rVV10 points, proposed the structures. From 20 unlike places it found 6 sites and traced 5 paths between sites, and 4 exchanges with one surface atom, of which DFT followed the lowest if it came within about 0.6 eV of the hops. Every energy here is DFT's, but which sites a saddle joins, and the stability of each point in other directions, rest on that corrected potential.", "left_out": "The energies have no zero-point or thermal part, and no spin–orbit coupling. The cell is neutral, and the surface has no defects but those named."}, "known_errors": ["Against 5 measured barriers along steps, r²SCAN+rVV10's median error is 35% (0.27 eV), and against 10 measured Ehrlich–Schwoebel barriers it is 0.15 eV (120% of their mean size), with 0.68 eV the worst. PBEsol's are 39% and 136%, and RPBE's 30% and 98%. Always guessing the median measured value would err by 18% and 0.05 eV (44%), so both miss our marks. It was noticed afterwards that one measured descent probably counts from a trap at the step's brink. Counted so, r²SCAN+rVV10's median error falls to 0.10 eV (85%), which still misses. Real steps have kinks, at which descent can be easier. On flat faces, mostly of metals, r²SCAN+rVV10's barriers have a median error of 26% against 87 measurements, which misses our mark of 20%.", "Against 26 measured adsorption energies of metal atoms, nearly all on metals, r²SCAN+rVV10's median error is 26% (0.53 eV; always guessing the measured median gives 15%), and it binds too strongly in 21. That misses our mark of 10%.", "A harder search from other starts, begun on another potential, was made for 7 random cases of this sort (1 slower one had not ended, and may do worse). It changed none of 27 barriers by over 0.03 eV, and 1 more had a value in only one of the searches. Rearranged structures are only met by chance, and it met one over 0.1 eV below the usual search's lowest in none of those cases.", "In 4 random cases at steps, one more layer with a finer k-mesh and more vacuum changed barriers by a mean of 0.02 eV (4% of their mean size) and at most 0.05 eV, and adsorption energies by a mean of 0.01 eV (1% or less of their mean size) and at most 0.01 eV. It changed one case's Ehrlich–Schwoebel barriers by more, from +0.09 to -0.06 eV by a hop, and from -0.07 to -0.16 by exchange. Wider terraces weren't tried. "], "meanings": "An adsorption energy is from the clean slab and the free atom, and is negative where the atom binds. The terrace's hop runs along the step, between the first and second rows behind the edge's own. A barrier for descending counts from the lowest site at the brink, or from the terrace's if the brink has none. An Ehrlich–Schwoebel barrier is the descent's saddle less that of the terrace's hop. In an exchange the adatom takes the place of an atom of the edge, and pushes it out to the step's foot. Exchange on the terrace and along the foot isn't covered, though on some (100) faces it is the terrace's easier move.", "doubts": ["Some of these results are doubtful; see the notes after them."], "energies_eV": {"barrier for hopping along the step's foot": {"r²SCAN+rVV10": 0.274, "PBEsol": 0.239, "RPBE": 0.23}, "barrier for descending by a hop": {"r²SCAN+rVV10": 1.852, "PBEsol": 1.703, "RPBE": 1.568}, "barrier for descending by exchange": {"r²SCAN+rVV10": 0.095, "PBEsol": 0.054, "RPBE": 0.063}, "adsorption energy at the step's foot": {"r²SCAN+rVV10": -5.254, "PBEsol": -5.665, "RPBE": -4.644}, "adsorption energy in the rearranged structure": {"r²SCAN+rVV10": -6.751}}, "not_found": ["r²SCAN+rVV10 has no barrier for hopping on the terrace, as its search found no stable site or no path for that."], "agreement_between_methods": ["The barrier for hopping along the step's foot spans 0.044 eV among these 3 methods, or 18% of their mean size.", "The adsorption energy at the step's foot spans 1.021 eV among these 3 methods, or 20% of their mean size.", "Of descent by a hop and descent by exchange, descent by exchange is lower in r²SCAN+rVV10, PBEsol and RPBE.", "They agree on the sign of each energy that more than one of them gives."], "sites_and_saddles_in_r²SCAN+rVV10": {"site at the brink": {"nearest_neighbours_A": "2 Al at 2.68, 2 Al at 2.70", "distance_beyond_the_edge's_row_A": -1.27, "height_over_the_edge's_row_A": 1.57, "most_displaced_atom_of_the_slab": "Al, by 0.26 Å", "adatom's_Hirshfeld_moment_muB": 0.0, "change_in_the_work_function_eV": -0.7, "atoms_around_the_adatom_A": "Hf 0.00 0.00 0.00; Al -1.56 1.70 -1.37; Al 1.57 1.69 -1.36; Al -1.55 -1.32 -1.77; Al 1.55 -1.32 -1.77; Al 0.00 0.48 -3.36"}, "saddle of the descent by a hop": {"nearest_neighbours_A": "2 Al at 2.58, 1 Al at 2.93", "distance_beyond_the_edge's_row_A": 0.6, "height_over_the_edge's_row_A": 1.58, "most_displaced_atom_of_the_slab": "Al, by 0.74 Å", "adatom's_Hirshfeld_moment_muB": 0.78, "cell's_moment_muB": 0.92, "change_in_the_work_function_eV": -0.7, "adatom's_rough_share_of_the_motion_along_the_path": 0.79, "atoms_around_the_adatom_A": "Hf 0.00 0.00 0.00; Al 1.86 -0.37 -1.75; Al -1.87 -0.40 -1.73; Al -0.02 1.50 -2.52; Al 1.38 -3.04 -1.98; Al -1.39 -3.06 -1.99; Al -0.01 -1.24 -3.71"}, "saddle of the descent by exchange": {"nearest_neighbours_A": "1 Al at 2.65, 1 Al at 2.66, 1 Al at 2.69, 1 Al at 2.74, 1 Al at 2.96", "distance_beyond_the_edge's_row_A": -1.17, "height_over_the_edge's_row_A": 1.2, "most_displaced_atom_of_the_slab": "Al, by 0.83 Å", "adatom's_Hirshfeld_moment_muB": 0.0, "change_in_the_work_function_eV": -0.51, "adatom's_rough_share_of_the_motion_along_the_path": 0.31, "atoms_around_the_adatom_A": "Hf 0.00 0.00 0.00; Al -1.29 2.13 -0.90; Al -1.27 -1.85 -1.42; Al 2.03 1.48 -0.96; Al 1.90 -1.45 -1.34; Al 0.34 0.32 -2.92; Al -2.40 0.36 -3.06; Al 0.43 3.19 -2.68"}, "site at the step's foot": {"nearest_neighbours_A": "1 Al at 2.65, 1 Al at 2.77, 1 Al at 2.83, 1 Al at 2.84, 1 Al at 3.05, 1 Al at 3.09", "distance_beyond_the_edge's_row_A": 2.58, "height_over_the_edge's_row_A": 0.0, "most_displaced_atom_of_the_slab": "Al, by 0.38 Å", "adatom's_Hirshfeld_moment_muB": 0.0, "change_in_the_work_function_eV": -0.36, "atoms_around_the_adatom_A": "Hf 0.00 0.00 0.00; Al -0.98 -0.75 -2.35; Al 0.68 -2.66 -0.34; Al -1.00 2.08 -1.63; Al 1.89 -0.78 -1.96; Al 1.79 1.95 -1.51; Al -2.12 -2.22 -0.36; Al 0.51 1.02 -3.89"}, "saddle along the step's foot": {"nearest_neighbours_A": "1 Al at 2.59, 1 Al at 2.79, 1 Al at 2.81, 1 Al at 2.82", "distance_beyond_the_edge's_row_A": 2.51, "height_over_the_edge's_row_A": 0.05, "most_displaced_atom_of_the_slab": "Al, by 0.45 Å", "adatom's_Hirshfeld_moment_muB": 0.0, "change_in_the_work_function_eV": -0.37, "adatom's_rough_share_of_the_motion_along_the_path": 0.64, "atoms_around_the_adatom_A": "Hf 0.00 0.00 0.00; Al 0.01 -0.73 -2.48; Al 0.01 2.16 -1.77; Al -1.40 -2.41 -0.38; Al 1.41 -2.41 -0.38; Al -2.73 -0.55 -1.87; Al 2.74 -0.54 -1.86; Al -2.76 2.16 -1.62; Al 2.80 2.17 -1.62"}, "rearranged structure": {"nearest_neighbours_A": "1 Al at 2.83, 2 Al at 2.85, 1 Al at 2.86, 1 Al at 2.88, 1 Al at 2.89, 2 Al at 2.92", "distance_beyond_the_edge's_row_A": -0.02, "height_over_the_edge's_row_A": 0.1, "most_displaced_atom_of_the_slab": "Al, by 2.80 Å, with its neighbours 2 Al at 2.72, 1 Al at 2.78, 1 Al at 2.79, 1 Hf at 2.83 Å", "adatom's_Hirshfeld_moment_muB": 0.0, "change_in_the_work_function_eV": -0.09, "atoms_around_the_adatom_A": "Hf 0.00 0.00 0.00; Al -0.02 2.81 0.28; Al 1.39 -0.95 -2.30; Al -1.40 -0.96 -2.30; Al -0.01 -2.81 -0.51; Al 2.88 0.17 -0.08; Al -2.88 0.15 -0.08; Al 1.42 1.80 -1.80; Al -1.44 1.80 -1.80; Al 2.77 -2.59 -0.47; Al -2.80 -2.61 -0.48; Al -0.01 0.82 -4.05"}}, "clean_surface": {"work_function_eV": {"r²SCAN+rVV10": 4.39, "PBEsol": 4.31, "RPBE": 4.2}}, "free_atom": {"moment_muB": {"r²SCAN+rVV10": 2.0, "PBEsol": 2.0, "RPBE": 2.0}}, "notes_on_the_results": {"doubts": ["The search met a structure in which the atom has gone beneath the surface, or displaced or reacted with its atoms, and which is 1.50 eV lower in r²SCAN+rVV10. So any barriers are those of a metastable adatom. In r²SCAN+rVV10 that structure is the exchange's end.", "In r²SCAN+rVV10 a path between sites leads down into a rearranged structure, on the corrected potential. It wasn't counted as a hop, so the atom may well sink or react before it hops, and no rates are given."]}, "run_times": ["r²SCAN+rVV10 relaxation of a bulk metal in the DFT code (1 atoms): 7 s on 8 vCPUs (AMD EPYC).", "r²SCAN+rVV10 relaxation of a clean slab (80 atoms): 227 s on 16 vCPUs (Intel Xeon 6975P-C).", "search for sites and paths on the learned potential PET-MAD-S v1.6.0 (81 atoms): 775 s on 8 vCPUs (Intel Xeon).", "r²SCAN+rVV10 single points that steer the search in the DFT code, 9 runs (81 atoms): 14 to 18 s each on one H100.", "search for sites and paths on the learned potential PET-MAD-S v1.6.0, corrected to the DFT points so far, 4 runs (81 atoms): 379 to 878 s each on 8 vCPUs (Intel Xeon).", "r²SCAN+rVV10 points that settle a minimum, and its search for lower states, in the DFT code, 5 runs (81 atoms): 28 to 40 s each on one H100.", "r²SCAN+rVV10 points that settle a saddle, and its search for lower states, in the DFT code, 5 runs (81 atoms): 33 to 59 s each on one H100.", "r²SCAN+rVV10 single point of a clean slab, with the search for lower states, in the DFT code (80 atoms): 194 s on 16 vCPUs (Intel Xeon).", "r²SCAN+rVV10 states of a free atom in the DFT code (1 atoms): 61 s on 8 vCPUs (AMD EPYC).", "r²SCAN+rVV10 single points for the adatom's vibrations in the DFT code, 4 runs (81 atoms): 17 to 30 s each on one H100.", "PBEsol relaxation of a bulk metal in the DFT code (1 atoms): 5 s on 8 vCPUs (AMD EPYC).", "PBEsol relaxation of a clean slab, 2 runs (80 atoms): 22 to 77 s each on 16 vCPUs (Intel Xeon).", "PBEsol single point of a clean slab, with the search for lower states, in the DFT code (80 atoms): 128 s on 16 vCPUs (Intel Xeon).", "PBEsol states of a free atom in the DFT code (1 atoms): 22 s on 8 vCPUs (AMD EPYC).", "PBEsol points that settle a minimum, and its search for lower states, in the DFT code, 2 runs (81 atoms): 35 to 45 s each on one H100.", "PBEsol points that settle a saddle, and its search for lower states, in the DFT code, 3 runs (81 atoms): 35 to 45 s each on one H100.", "RPBE relaxation of a bulk metal in the DFT code (1 atoms): 6 s on 8 vCPUs (AMD EPYC).", "RPBE relaxation of a clean slab, 2 runs (80 atoms): 27 to 114 s each on 16 vCPUs (Intel Xeon, Intel Xeon 6975P-C).", "RPBE single point of a clean slab, with the search for lower states, in the DFT code (80 atoms): 258 s on 16 vCPUs (AMD EPYC 9755).", "RPBE states of a free atom in the DFT code (1 atoms): 27 s on 8 vCPUs (AMD EPYC).", "RPBE points that settle a minimum, and its search for lower states, in the DFT code, 2 runs (81 atoms): 22 to 43 s each on one H100.", "RPBE points that settle a saddle, and its search for lower states, in the DFT code, 3 runs (81 atoms): 39 to 56 s each on one H100."]}